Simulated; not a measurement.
{"material": "amorphous SiO₂/largely crystalline HfO₂ with an oxide layer of 75% Pr and 25% Ba", "family": "dipole layers between amorphous silica and largely crystalline hafnia", "design": {"dopant": "Ba", "codopant": "Pr", "share": 75}, "added_cations_1e14_per_cm2": {"Ba": 1.81, "Pr": 5.44}, "method": "Learned potentials made this structure. NEP89 quenched the two films, and PET-MAD relaxed them, and then, with every mass set to 25 u, melted the middle of the stack at 5000 K, held it at 3200 K for 4.5 ps, cooled it to 1400 K in 9 ps and then to 100 K, and relaxed it. r²SCAN in our DFT code at 500 eV (PAW, Γ point, dipole correction) then relaxed it for up to 12 steps, towards 0.12 eV/Å. Atoms tagged 0 stayed where the potentials put them, and those tagged 2 moved as one body. The undoped stacks' and crystalline oxides' values were calculated beforehand in our DFT code, with the same PAW files. A threshold shift is the vacuum step of a blank, which is the same stack with a layer of HfO₂, less this stack's. The learned potential is poor for open 4f shells, so it melted La in place of Pr, and only the DFT relaxation tells the two apart. There Pr is trivalent, with its 4f electrons held in the core, so their levels are left out of the gap.", "check_against_measurements": "This method missed its check: for six elements, differences between mean shifts were 0.32 V off, where 0.25 was allowed and predicting no change gives 0.44. That supports a large change's direction, and not its size. The other quantities are unchecked. No measured shift was compared for Ba. No measured shift was compared for Pr.", "limits": "There is no silicon channel, gate metal or fixed charge, and the layer was put at the interface by hand. The potentials have no explicit long-range electrostatics. PET-MAD's energies favour large dipoles more than r²SCAN's do, so it probably exaggerates differences between layers. The slab's free faces can set its gap. The melt's height is fixed by an assumed volume for each oxide, which the added thickness mostly repeats.", "note": "This is one small glass. Its step scatters from glass to glass by 0.6 to 1.2 V, depending on the layer, so only the mean of many is a prediction. A state's shares are as our DFT code divides it among the atoms, and another division would give other shares.", "caution": "Some of these results are doubtful; see the notes after them.", "zero_of_the_shifts": "The blank only adds HfO₂ to HfO₂, which should shift nothing, yet its vacuum step lies 0.26 ± 0.05 V from that of the stack with no layer, for an unknown cause. So the zero of these shifts is unsure by about that much, and those from the blank were mostly more negative than the measured ones.", "threshold_shift_of_all_cells_V": {"mean": -0.905, "standard_error": 0.081, "cells": 128, "mean_from_the_stack_with_no_layer": -0.641}, "r2SCAN": {"vacuum_step_hafnia_less_silica_eV": 0.509, "slab_gap_eV": 3.364, "highest_filled_state_shares": {"Si": 0.0, "O": 0.93, "Hf": 0.02, "Pr": 0.04, "Ba": 0.01}, "lowest_empty_state_shares": {"Si": 0.18, "O": 0.63, "Hf": 0.0, "Pr": 0.19, "Ba": 0.01}, "threshold_shift_V": -2.304, "largest_force_left_eV_per_angstrom": 0.59, "dopants": {"Ba": {"effective_coordination_number": 4.67, "oxygen_bond_angstrom": 2.629, "share_of_its_oxygens_on_Si": 0.11, "share_of_its_oxygens_on_Hf": 0.67}, "Pr": {"effective_coordination_number": 4.82, "oxygen_bond_angstrom": 2.364, "share_of_its_oxygens_on_Si": 0.3, "share_of_its_oxygens_on_Hf": 0.57}}, "Si_O_Si_bridges": 45, "oxygens_on_one_Si": 6, "O_O_bonds": 0}, "structure_from_the_learned_potentials": {"cell_angstrom": [10.5, 10.5, 29.0], "elements": "Si O O Si O O Si O O O O O O O O O O O Si Si O Si O O O O Si Si O O Si O O Si Si O Si O Si Si O O O O Si Si O O O O O O O Si Si O O O Si Si Si O O Si O O O Si O O O Si O O O O Hf O O O O Hf O O O O Hf O O O O O O Hf O Hf O O Hf O O O O Hf Hf Hf Hf Hf O Hf Hf Hf Hf O Hf Hf Hf O Hf O O O O Hf O Hf O O O O O O O O O O Hf O O Hf O Hf O O Pr O Pr O O O O Pr O O Pr Ba O Pr O Pr Ba O O", "tags": "0010011010001101100100001001101110110010011110000110110111001001011101011112112111121122221212222122122211212111212211221112211122121222112221121111111111111111111", "positions_angstrom": [[9.808, 4.388, 5.837], [6.827, 3.411, 7.631], [9.89, 6.859, 11.788], [0.954, 9.727, 6.284], [6.502, 7.398, 5.288], [5.006, 6.491, 9.565], [3.019, 4.529, 9.027], [2.878, 5.903, 8.193], [8.581, 7.464, 9.623], [0.759, 0.532, 5.299], [5.803, 4.938, 5.84], [9.678, 7.114, 7.292], [4.247, 2.872, 18.175], [5.006, 9.746, 10.332], [9.866, 4.404, 7.452], [3.231, 8.35, 9.224], [1.119, 2.278, 11.784], [4.779, 7.23, 7.125], [6.358, 0.833, 6.272], [8.548, 0.734, 11.149], [8.28, 4.0, 5.443], [10.03, 7.358, 5.729], [0.396, 3.266, 5.344], [7.738, 0.859, 7.171], [6.443, 4.013, 10.178], [0.888, 8.255, 5.603], [6.811, 3.658, 6.034], [10.115, 7.24, 10.222], [2.716, 9.744, 11.551], [4.859, 0.7, 6.988], [0.136, 4.458, 8.873], [3.927, 7.461, 11.658], [5.378, 5.369, 12.097], [3.263, 0.778, 7.423], [5.83, 3.242, 8.881], [3.259, 4.924, 10.64], [3.914, 7.117, 8.468], [10.159, 9.804, 7.306], [5.89, 1.483, 12.485], [6.037, 6.415, 6.484], [4.265, 3.652, 8.45], [10.429, 4.362, 12.59], [5.8, 1.662, 9.268], [1.626, 3.776, 8.793], [4.416, 6.062, 11.014], [0.844, 1.93, 6.149], [7.196, 6.24, 7.642], [6.655, 10.052, 5.291], [10.175, 5.834, 5.162], [4.539, 1.565, 11.51], [0.258, 5.935, 9.483], [2.39, 1.992, 6.712], [0.523, 8.494, 9.998], [4.672, 0.812, 10.06], [7.415, 8.677, 5.686], [9.503, 10.181, 11.843], [9.917, 3.584, 10.013], [3.301, 0.884, 9.081], [9.21, 0.554, 7.818], [8.287, 7.394, 8.06], [10.272, 3.092, 11.526], [6.299, 2.237, 5.428], [8.869, 8.301, 5.041], [3.706, 8.814, 10.755], [10.222, 1.77, 7.349], [7.963, 5.067, 12.239], [8.921, 2.217, 11.746], [6.61, 4.343, 11.763], [7.6, 8.695, 7.328], [8.98, 0.619, 9.471], [2.43, 9.941, 6.952], [9.406, 5.667, 12.747], [3.06, 8.541, 16.62], [7.814, 8.389, 18.412], [6.254, 5.65, 20.195], [6.268, 8.978, 23.948], [5.985, 4.137, 18.35], [1.224, 2.832, 18.14], [2.77, 8.981, 23.95], [6.112, 3.529, 16.416], [9.78, 5.357, 20.183], [9.662, 9.46, 18.499], [2.728, 2.685, 20.238], [4.515, 6.576, 21.945], [1.221, 5.435, 18.27], [6.553, 6.96, 15.074], [4.513, 2.578, 23.521], [9.766, 6.54, 23.906], [1.017, 9.3, 22.136], [2.766, 3.726, 23.959], [9.247, 5.957, 17.656], [6.264, 1.285, 23.892], [1.198, 0.25, 18.186], [2.767, 10.415, 22.416], [1.009, 1.33, 21.936], [6.269, 10.416, 22.419], [4.512, 1.325, 21.936], [9.786, 9.81, 16.453], [9.768, 10.42, 22.422], [9.768, 8.983, 23.954], [9.627, 7.849, 19.917], [4.518, 9.298, 22.13], [8.017, 1.329, 21.94], [4.518, 7.832, 23.526], [1.06, 1.455, 19.844], [7.986, 1.881, 19.868], [1.014, 2.578, 23.526], [2.715, 4.091, 18.786], [6.261, 3.726, 23.949], [0.876, 6.829, 19.801], [8.129, 6.508, 19.301], [9.998, 4.106, 18.316], [8.019, 7.832, 23.527], [4.973, 8.203, 18.669], [6.265, 5.166, 22.425], [2.765, 5.167, 22.432], [4.42, 6.696, 19.867], [9.881, 2.652, 19.867], [1.017, 7.834, 23.531], [9.765, 1.287, 23.897], [6.099, 2.728, 19.932], [2.772, 0.117, 20.285], [9.769, 3.385, 16.421], [9.767, 5.17, 22.433], [8.02, 6.578, 21.944], [2.77, 9.286, 18.44], [6.158, 0.174, 20.237], [2.719, 7.865, 19.917], [8.017, 4.052, 22.139], [8.021, 9.301, 22.134], [2.775, 5.385, 20.36], [2.767, 6.539, 23.902], [6.194, 10.131, 16.432], [2.763, 1.284, 23.887], [1.016, 4.053, 22.144], [6.27, 6.536, 23.897], [6.327, 9.75, 18.351], [9.927, 0.102, 20.24], [4.512, 4.049, 22.134], [8.015, 2.58, 23.526], [9.764, 3.729, 23.958], [4.421, 1.503, 19.844], [4.204, 5.453, 18.239], [1.013, 6.581, 21.948], [7.861, 5.137, 15.803], [6.707, 5.937, 17.707], [0.548, 1.457, 16.243], [2.538, 2.191, 15.134], [4.345, 0.274, 18.197], [9.447, 6.154, 14.261], [5.67, 0.852, 13.914], [4.676, 6.859, 16.181], [2.919, 5.481, 14.901], [0.891, 8.254, 18.277], [0.975, 0.091, 10.53], [7.754, 9.255, 14.64], [6.988, 0.628, 11.598], [2.504, 3.828, 13.624], [8.061, 0.558, 18.408], [4.824, 1.528, 16.045], [0.869, 7.075, 15.993], [6.337, 3.05, 12.693], [7.979, 3.677, 18.632]]}, "structure_after_r2SCAN": {"cell_angstrom": [10.5, 10.5, 29.0], "elements": "Si O O Si O O Si O O O O O O O O O O O Si Si O Si O O O O Si Si O O Si O O Si Si O Si O Si Si O O O O Si Si O O O O O O O Si Si O O O Si Si Si O O Si O O O Si O O O Si O O O O Hf O O O O Hf O O O O Hf O O O O O O Hf O Hf O O Hf O O O O Hf Hf Hf Hf Hf O Hf Hf Hf Hf O Hf Hf Hf O Hf O O O O Hf O Hf O O O O O O O O O O Hf O O Hf O Hf O O Pr O Pr O O O O Pr O O Pr Ba O Pr O Pr Ba O O", "tags": "0010011010001101100100001001101110110010011110000110110111001001011101011112112111121122221212222122122211212111212211221112211122121222112221121111111111111111111", "positions_angstrom": [[9.808, 4.388, 5.837], [6.827, 3.411, 7.631], [9.763, 6.775, 11.882], [0.954, 9.727, 6.284], [6.502, 7.398, 5.288], [4.985, 6.479, 9.564], [3.01, 4.524, 9.012], [2.878, 5.903, 8.193], [8.574, 7.469, 9.625], [0.759, 0.532, 5.299], [5.803, 4.938, 5.84], [9.678, 7.114, 7.292], [4.016, 1.568, 17.795], [5.021, 9.729, 10.318], [9.866, 4.404, 7.452], [3.25, 8.374, 9.204], [1.178, 2.048, 11.661], [4.779, 7.23, 7.125], [6.358, 0.833, 6.272], [8.578, 0.632, 11.124], [8.28, 4.0, 5.443], [10.03, 7.358, 5.729], [0.396, 3.266, 5.344], [7.738, 0.859, 7.171], [6.383, 3.883, 10.163], [0.888, 8.255, 5.603], [6.811, 3.658, 6.034], [10.047, 7.096, 10.31], [2.749, 9.785, 11.519], [4.859, 0.7, 6.988], [0.105, 4.311, 8.878], [3.903, 7.444, 11.636], [5.388, 5.341, 12.015], [3.263, 0.778, 7.423], [5.801, 3.185, 8.849], [3.225, 4.904, 10.602], [3.914, 7.117, 8.468], [10.159, 9.804, 7.306], [5.906, 1.387, 12.372], [6.037, 6.415, 6.484], [4.265, 3.652, 8.45], [10.483, 4.243, 12.348], [5.78, 1.588, 9.158], [1.636, 3.757, 8.734], [4.366, 6.023, 11.005], [0.844, 1.93, 6.149], [7.196, 6.24, 7.642], [6.655, 10.052, 5.291], [10.175, 5.834, 5.162], [4.548, 1.622, 11.383], [0.067, 5.723, 9.611], [2.39, 1.992, 6.712], [0.61, 8.216, 10.046], [4.659, 0.774, 9.987], [7.415, 8.677, 5.686], [9.518, 10.015, 11.729], [9.967, 3.239, 9.884], [3.264, 0.855, 9.063], [9.21, 0.554, 7.818], [8.287, 7.394, 8.06], [10.338, 2.913, 11.437], [6.299, 2.237, 5.428], [8.869, 8.301, 5.041], [3.716, 8.805, 10.754], [10.222, 1.77, 7.349], [7.986, 4.894, 11.938], [9.004, 2.059, 11.8], [6.546, 4.255, 11.73], [7.6, 8.695, 7.328], [9.01, 0.557, 9.449], [2.43, 9.941, 6.952], [9.358, 5.397, 12.648], [2.852, 7.259, 16.258], [7.582, 7.099, 17.926], [5.986, 4.33, 19.783], [5.991, 7.661, 23.528], [5.749, 2.853, 17.979], [0.962, 1.533, 17.736], [2.493, 7.664, 23.53], [5.897, 2.286, 16.05], [9.509, 4.064, 19.774], [9.41, 8.182, 18.077], [2.466, 1.377, 19.827], [4.238, 5.258, 21.526], [0.965, 4.127, 17.888], [6.388, 5.63, 14.658], [4.236, 1.26, 23.102], [9.489, 5.222, 23.487], [0.74, 7.983, 21.717], [2.49, 2.409, 23.54], [8.996, 4.659, 17.284], [5.987, -0.032, 23.473], [0.957, -1.037, 17.771], [2.49, 9.098, 21.997], [0.732, 0.013, 21.517], [5.992, 9.099, 22.0], [4.236, 0.008, 21.516], [9.532, 8.67, 16.071], [9.491, 9.102, 22.003], [9.491, 7.666, 23.535], [9.354, 6.568, 19.509], [4.241, 7.981, 21.711], [7.74, 0.012, 21.521], [4.241, 6.514, 23.107], [0.799, 0.156, 19.435], [7.73, 0.576, 19.463], [0.737, 1.26, 23.107], [2.459, 2.786, 18.38], [5.984, 2.409, 23.53], [0.596, 5.534, 19.397], [7.873, 5.232, 18.902], [9.736, 2.803, 17.919], [7.742, 6.515, 23.107], [4.786, 6.864, 18.284], [5.988, 3.849, 22.006], [2.488, 3.85, 22.012], [4.151, 5.385, 19.466], [9.627, 1.352, 19.463], [0.74, 6.517, 23.112], [9.488, -0.03, 23.478], [5.844, 1.412, 19.544], [2.496, -1.194, 19.875], [9.535, 2.162, 15.994], [9.49, 3.852, 22.013], [7.743, 5.261, 21.525], [2.482, 7.999, 18.042], [5.882, -1.158, 19.833], [2.455, 6.548, 19.476], [7.74, 2.735, 21.72], [7.744, 7.983, 21.714], [2.514, 4.071, 19.948], [2.49, 5.222, 23.483], [5.895, 8.796, 15.998], [2.486, -0.033, 23.468], [0.739, 2.736, 21.725], [5.993, 5.219, 23.478], [6.068, 8.441, 17.934], [9.646, -1.19, 19.804], [4.235, 2.732, 21.715], [7.738, 1.263, 23.107], [9.487, 2.412, 23.539], [4.169, 0.188, 19.459], [3.949, 4.152, 17.834], [0.736, 5.263, 21.529], [7.657, 3.891, 15.458], [6.462, 4.652, 17.311], [0.322, 0.216, 15.841], [2.414, 0.878, 14.888], [4.092, -1.049, 17.826], [9.216, 5.597, 14.216], [5.403, 0.601, 13.625], [4.557, 5.626, 15.919], [2.992, 4.25, 14.654], [0.614, 6.958, 17.856], [0.927, -0.135, 10.421], [7.655, 7.876, 14.465], [7.002, 0.607, 11.454], [2.896, 2.48, 13.414], [7.755, -0.728, 17.991], [4.581, 0.285, 15.811], [0.861, 5.645, 15.649], [6.337, 2.95, 12.689], [7.729, 2.359, 18.233]]}, "notes_on_the_results": {"known_limit": "Where our DFT code holds a lanthanide's 4f shell in the core, it uses pslibrary's PAW files with an added f projector. That projector was set by agreement with VASP, so a repeat in VASP isn't wholly independent. "}, "run_times": ["melt and quench of 2 cells with the learned potential PET-MAD, 64 runs (163 atoms): 4,009 to 5,451 s each on 4 vCPUs (AMD EPYC).", "r²SCAN relaxation in our DFT code, 128 runs (163 atoms): 138 to 1,197 s each on 16 vCPUs (AMD EPYC, Intel Xeon).", "HSE06 single point in our DFT code, 4 runs (163 atoms): 580 to 788 s each on 16 vCPUs (AMD EPYC)."]}